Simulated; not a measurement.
{"formula": "Na2DyHoS4", "space_group": "P2/m", "property": "refractive index and optical absorption", "method": {"name": "r²SCAN by independent particles, moved to HSE06's gap, without excitons, local fields, phonons or spin–orbit coupling", "program": "our DFT code", "known_error": "We have no test with 4f electrons held in the core, and in our tests on 54 other crystals with direct gaps over 1.2 eV, it missed the refractive index measured below the gap by 3% on average."}, "notes": ["The 4f electrons of Dy and Ho are held in the core, so every transition from or to them is missing, and the real crystal can absorb light below these onsets.", "The onsets share the error of HSE06's gap. In our tests on six semiconductors with 4f electrons in the core, HSE06's gap was narrower than the measured one, mostly an edge of absorption, by 0.35 eV on average and by up to 0.6.", "The remaining notes are on the crystal's structure and ground state.", "Dy and Ho are calculated as trivalent, with their 4f electrons held in the core, so those moments and levels are left out. Their PAW files are pslibrary's, regenerated with an added f projector that was set by agreement with VASP.", "The gap in r²SCAN is usually too narrow, but the 4f levels that are left out, above all Pr's and Tb's, can really lie inside a wide gap, and make the real one narrower still."], "structure": {"cell": {"a": 6.858, "b": 3.959, "c": 6.999, "beta": 109.06}, "sites": [["Na", "1a", 0, 0, 0], ["Na", "1e", 0.5, 0.5, 0], ["Dy", "1f", 0, 0.5, 0.5], ["Ho", "1g", 0.5, 0, 0.5], ["S", "2m", 0.2437, 0, 0.7279], ["S", "2n", 0.2586, 0.5, 0.2726]], "relaxed_in": "r²SCAN", "starting_structure": "a calculated one from the Alexandria database"}, "values": {"refractive_index_at_long_wavelengths": 2.22, "electronic_permittivity": 4.92, "refractive_index_at_589_nm": 2.32, "refractive_index_at_589_nm_by_polarisation": {"perpendicular to the ab plane": 2.23, "along b": 2.37, "along a": 2.37}, "birefringence_at_long_wavelengths": 0.115, "birefringence_at_589_nm": 0.142, "abbe_number": 16, "onset_of_direct_absorption_at_1_per_μm_eV": 4.01, "onset_above_band_gap_eV": 0.81, "onset_of_direct_absorption_at_10_per_μm_eV": 4.07, "direct_absorption_at_589_nm_per_μm": 0, "efficiency_of_an_ideal_solar_cell_0.5_μm_thick_by_direct_absorption_percent": 0.0}, "ground_state": {"method": "r²SCAN", "program": "our DFT code", "energy_above_hull_meV_per_atom": 0, "magnetic_order_without_4f_moments": "none"}, "notes_on_the_results": {"notes": ["Every transition is moved up by 0.54 eV, which makes the least direct gap 3.21 eV, as in HSE06. That is also its band gap.", "The transition across r²SCAN's least direct gap, at Γ, is forbidden or nearly so: its Kane energy 2|p|²/m is under 0.01 eV. The first transition at that point whose mean Kane energy is 1 eV or more lies 0.85 eV higher.", "Direct absorption that is under 1 per μm, but can still matter in a thick piece, begins at the least direct gap of 3.21 eV.", "The polarisations' onsets lie close together: their spread, from where one reaches 1 per μm to where all do, is 0.03 eV.", "Up to 10 eV, the mean ε₂, smoothed by 0.1 eV, has peaks of 8.9 at 4.6 eV and 9.6 at 7.3 eV."]}, "run_times": {"this_property": ["Our DFT code, HSE06 single point with band energies (8 atoms, 54 k-points, bands at 5 k-points): 67 s on 16 vCPUs (Intel Xeon).", "Our DFT code, r²SCAN single point with independent-particle optics (8 atoms, 96 k-points, 24-point k-mesh for the optics, 77 bands, k·p interpolation between the k-points): 59 s on 4 vCPUs (Intel Xeon).", "Our DFT code, r²SCAN single point with independent-particle optics (8 atoms, 96 k-points, 1 k-point for the optics, 26 empty bands): 12 s on 4 vCPUs (Intel Xeon).", "Together these used 23 vCPU-minutes."]}}